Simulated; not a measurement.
{"formula": "Cs6Rb2Au2O", "space_group": "C2/m", "property": "plasma frequency and Fermi velocity", "method": {"name": "r²SCAN", "program": "The DFT code and BoltzTraP2 26.3.1", "known_error": "In our tests on 28 metals, its plasma frequencies missed the measured ones by 13% in the median and were mostly too high, most of all in the magnets Fe and FeSn, at 1.7 and 2.6 times the measured."}, "notes": ["BoltzTraP2 interpolated the bands from 666 irreducible k-points. The sums over the Fermi surface are at 300 K, without spin–orbit coupling. The plasma frequency is Drude's, unscreened. All electrons are taken to have one mean free path λ, which isn't calculated. Correlations that make electrons heavier are left out."], "structure": {"cell": {"a": 8.649, "b": 15.262, "c": 10.826, "beta": 91.1}, "sites": [["Cs", "4i", 0.2798, 0, 0.6488], ["Cs", "8j", 0.1313, 0.1362, 0.3461], ["Rb", "4g", 0, 0.3346, 0], ["Au", "4h", 0, 0.3312, 0.5], ["O", "2c", 0, 0, 0.5]], "relaxed_in": "r²SCAN", "starting_structure": "a calculated one from the Alexandria database"}, "values": {"plasma_frequency_eV": 1.76, "rms_fermi_velocity_1e5_m_per_s": 3.83, "resistivity_times_mean_free_path_1e-16_ohm_m2": 63.8, "lowest_plasma_frequency_eV": 1.21, "highest_plasma_frequency_eV": 1.98, "resistivity_times_mean_free_path_along_best_axis_1e-16_ohm_m2": 52.7, "resistivity_times_mean_free_path_along_worst_axis_1e-16_ohm_m2": 109}, "ground_state": {"method": "r²SCAN", "program": "dft", "energy_above_hull_meV_per_atom": 42, "magnetic_order": "none"}, "notes_on_the_results": {"notes": ["The plasma frequency is 1.98 eV along a, 1.97 along b and 1.21 along c, with a root mean square of 1.76. On their own k-mesh, these sums have 0.52 states per eV and atom at the Fermi level.", "The resistivity times λ is 52.7 × 10⁻¹⁶ Ω m² along a, 53.2 along b and 109 along c, with a harmonic mean of 63.8."]}, "run_times": {"this_property": ["r²SCAN single point with band energies, 7 runs (11 atoms, 72 k-points): from 23 s (bands at 38 k-points) to 1.7 min (bands at 666 k-points) on 16 vCPUs (Intel Xeon), summing to 6.2 min.", "BoltzTraP2, band interpolation and Boltzmann transport, 4 runs (11 atoms): from 2 s (5 bands, 38 irreducible k-points) to 4 s (6 bands, 666 irreducible k-points) on 4 vCPUs (Intel Xeon), summing to 10 s.", "Together these used 1.7 vCPU-hours."]}}